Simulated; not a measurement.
{"formula": "Sc4C3", "space_group": "I-43d", "property": "Pockels effect", "method": {"name": "r²SCAN perturbation theory for χ⁽²⁾, the Raman tensors, the Born charges and the vibrations at Γ, in a clamped cell at 0 K and at low optical frequency", "program": "The DFT code, with our own scripts for combining those by Veithen, Gonze and Ghosez's formula", "known_error": "The error of these figures isn't known, since our tests against measurement counted no such run."}, "notes": ["A direction in square brackets is a lattice vector's.", "The remaining notes are on the crystal's structure and ground state.", "In an intermetallic compound, boride, carbide or silicide of a transition metal, the gap in r²SCAN can be too wide as well as too narrow."], "caution": "Some of these results are doubtful; see the notes after them.", "structure": {"cell": {"a": 7.203}, "sites": [["Sc", "16c", 0.0491, 0.0491, 0.0491], ["C", "12a", 0.375, 0, 0.25]], "relaxed_in": "r²SCAN", "starting_structure": "a calculated one from the Materials Project"}, "values": {"largest_r_pm_per_V": null, "largest_n3r_pm_per_V": null, "largest_n3r_over_the_permittivity_along_the_field_pm_per_V": null}, "ground_state": {"method": "r²SCAN", "program": "dft", "energy_above_hull_meV_per_atom": 0, "magnetic_order": "none"}, "notes_on_the_results": {"notes": ["This run failed a check, so its figures are only in these notes, as calculated, and aren't given as values. In r²SCAN the least direct gap is only 0.58 eV, which is too small for us to rely on a response of third order.", "The electrons' response keeps r²SCAN's own gap, which is about 0.6 eV on its k-mesh, though a mesh can miss the band edges. The cell is clamped, as above its acoustic resonances, so the part that a piezoelectric strain adds is left out.", "r in pm/V, with its electrons' and its ions' parts in brackets, and x, y and z along a, b and c: r₄₁ = −4.86 (−2.79, −2.07), and symmetry gives the rest.", "The largest coefficient for any polarisation of the light and direction of the field is 5.61 pm/V, for light polarised along [111] and a field along [111]. The clamped permittivity along that field is 52.0.", "Of that coefficient, taken as positive, the electrons give +3.22 pm/V and the ions +2.39. The ions' largest parts come from the vibrations at 154 cm⁻¹ (+0.92 pm/V, with its kinetic energy 70% on Sc and 30% on C), 324 cm⁻¹ (+0.84 pm/V, with 51% on Sc and 49% on C) and 188 cm⁻¹ (+0.50 pm/V, with 82% on Sc and 18% on C).", "The electrons' refractive index n at low frequency is 4.025. A field E changes the refractive index n by −n³rE/2.", "The product n³r reaches 366 pm/V, for about the same light and field as r.", "The ratio of n³r to the clamped permittivity along the field reaches 7.04 pm/V, for about the same light and field as r."]}, "run_times": {"this_property": ["r²SCAN DFPT Raman tensors and χ⁽²⁾ with their ground state (14 atoms, 4×4×4 k-mesh, 8×8×8 k-mesh for the field's response in a reduced basis): 17 min on 16 vCPUs (AMD EPYC).", "r²SCAN DFPT Γ-point phonons, permittivity and Born charges with their ground state (14 atoms, 6×6×6 k-mesh, 8×8×8 k-mesh for the field's response in a reduced basis): 5.0 min on 16 vCPUs (Intel Xeon).", "Together these used 5.7 vCPU-hours."]}}